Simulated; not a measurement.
{"formula": "C13H9F2NO", "space_group": "P-1", "property": "spin–orbit splittings at the band edges", "method": {"name": "r²SCAN with spin–orbit coupling", "program": "dft", "known_error": "In our tests on 11 semiconductors with no atom heavier than tellurium, r²SCAN's split-off energies were typically 5% under the measured ones (in Carrier and Wei, arXiv:cond-mat/0403409), while its gaps are usually too narrow, and its spin splittings have had only one test against measurement (Sakano et al., arXiv:1205.3005)."}, "notes": ["The bands, and so the gap, were made self-consistent with spin–orbit coupling, with no atom moved.", "The crystal has an inversion, which with time reversal keeps every level twofold, so no band's spins are split.", "Coordinates of k are in the reciprocal axes of the conventional cell.", "The remaining notes are on the crystal's structure and ground state.", "In a crystal of molecules, the gap in r²SCAN+rVV10 was typically 35 to 45% narrower than by G₀W₀ in our tests."], "values": {"r²SCAN_gap_without_the_coupling_eV": 3.32, "r²SCAN_gap_with_the_coupling_eV": 3.32, "valence_top_at": "zone-boundary point k = (0, 0, 0.5)", "conduction_bottom_at": "zone-boundary point k = (0.5, 0.5, −0.5)", "valence_spin_splitting_meV": 0, "valence_spin_splitting_coefficient_α_eV_Å": 0, "conduction_spin_splitting_meV": 0, "conduction_spin_splitting_coefficient_α_eV_Å": 0}, "structure": {"cell": {"a": 5.408, "b": 7.295, "c": 12.86, "alpha": 107.83, "beta": 99.84, "gamma": 89.9}, "sites": [["C", "2i", 0.028, 0.2226, 0.1334], ["C", "2i", 0.0782, 0.6871, 0.6862], ["C", "2i", 0.1377, 0.6952, 0.7969], ["C", "2i", 0.1448, 0.2402, 0.3536], ["C", "2i", 0.2118, 0.1849, 0.6796], ["C", "2i", 0.2234, 0.1901, 0.7892], ["C", "2i", 0.249, 0.1481, 0.1702], ["C", "2i", 0.3081, 0.1569, 0.2811], ["C", "2i", 0.3631, 0.6451, 0.1626], ["C", "2i", 0.376, 0.6543, 0.2726], ["C", "2i", 0.4125, 0.2617, 0.6478], ["C", "2i", 0.4185, 0.2547, 0.5315], ["C", "2i", 0.4358, 0.2755, 0.8656], ["H", "2i", 0.0468, 0.1163, 0.6191], ["H", "2i", 0.0355, 0.2671, 0.5026], ["H", "2i", 0.0726, 0.1278, 0.8153], ["H", "2i", 0.2079, 0.6279, 0.6304], ["H", "2i", 0.2019, 0.5787, 0.0996], ["H", "2i", 0.2222, 0.5944, 0.298], ["H", "2i", 0.3091, 0.6381, 0.8284], ["H", "2i", 0.3718, 0.0828, 0.1124], ["H", "2i", 0.4789, 0.0979, 0.3108], ["O", "2i", 0.3805, 0.7421, 0.5013], ["N", "2i", 0.1896, 0.247, 0.4658], ["F", "2i", 0.0276, 0.7845, 0.9744], ["F", "2i", 0.448, 0.2804, 0.9719]], "relaxed_in": "r²SCAN+rVV10", "starting_structure": "a measured one from the Crystallography Open Database"}, "ground_state": {"method": "r²SCAN+rVV10", "program": "dft", "energy_above_hull_meV_per_atom": 257, "magnetic_order": "none"}, "notes_on_the_results": {"notes": ["Without the coupling, neither edge is a threefold level that lies clear of the other bands, so no split-off energy is given.", "The remaining notes are on the crystal's structure and ground state.", "Its volume ends 8% smaller than in the measured structure from which it began. The calculation leaves out thermal and zero-point expansion."]}, "run_times": {"this_property": ["r²SCAN single point, 2 runs (52 atoms): 9 s (24 k-points) and 17 s (96 k-points) on 16 vCPUs (AMD EPYC).", "r²SCAN single point with band energies, 3 runs (52 atoms, 24 k-points): from 7 s (bands at 15 k-points) to 25 s (bands at 110 k-points) on 16 vCPUs (AMD EPYC), summing to 45 s.", "r²SCAN+SOC single point with band energies (52 atoms, 24 k-points, with a search for the band edges over many further k-points): 20 s on 16 vCPUs (AMD EPYC).", "Together these used 24 vCPU-minutes."]}}